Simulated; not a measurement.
{"formula": "K8OI3Br3", "space_group": "R-3m", "property": "orbital make-up of the electronic states", "method": {"name": "r²SCAN+rVV10, with Löwdin's projections of the states", "program": "our DFT code", "known_error": "In our tests on 61 crystals, our DFT code and VASP agreed within 0.05 eV on a centre and 1 point on a share nine times in ten, but another choice of orbitals often changes a share by 10 to 60% of itself, and typically moves a centre by 0.1 eV, or by 0.3 for an early metal's d and 0.7 for a metal's p."}, "notes": ["Our DFT code projects the states on free atoms' orbitals, made orthogonal by Löwdin's method, and our own script averages over energy, so counts and shares are approximate.", "A shell's centre is the mean energy of the middle 80% of its filled states, over all its element's atoms, and its marks are the means around their 10% and 90% points. Its count includes its share of the bonds, so a formally empty shell has one too.", "What a shell has below the lowest energy that is counted, as in the 2s bands of N, O and F, is left out, so its count can be short.", "Energies are from the valence-band top, and states are counted down to −12 eV, or −17 for K 3p. A shell may have gaps between its marks, so its centre is a mean and needn't be a level. Weight in a distant band can pull a mark far out, and the centre too.", "The shares of the highest filled and the lowest empty state are means over any states that are degenerate with them. Those within 0.3 eV can differ, since a flatter band nearby can outweigh that state.", "These states are calculated without spin–orbit coupling, which would split Br 4p and I 5p.", "The remaining notes are on the crystal's structure and ground state.", "The gap in r²SCAN+rVV10 is typically 20 to 30% too narrow, by our tests."], "caution": "Some of these results are doubtful; see the notes after them.", "structure": {"cell": {"a": 9.306, "c": 23.74}, "sites": [["K", "6c", 0, 0, 0.2566], ["K", "18h", 0.1353, 0.8647, 0.0628], ["O", "3a", 0, 0, 0], ["I", "9d", 0.5, 0, 0.5], ["Br", "9e", 0.5, 0, 0]], "relaxed_in": "r²SCAN+rVV10", "starting_structure": "a calculated one from the Alexandria database"}, "values": {"filled_shells": {"K 3p": {"electrons_per_atom": 6.0, "centre_eV": -13.73, "lower_mark_eV": -13.9, "upper_mark_eV": -13.5}, "O 2p": {"electrons_per_atom": 5.4, "centre_eV": -0.03, "lower_mark_eV": -0.1, "upper_mark_eV": 0.0}, "I 5p": {"electrons_per_atom": 5.7, "centre_eV": -2.35, "lower_mark_eV": -2.9, "upper_mark_eV": -1.9}, "Br 4p": {"electrons_per_atom": 5.8, "centre_eV": -3.0, "lower_mark_eV": -3.3, "upper_mark_eV": -2.6}}, "shares_within_0.3_eV_of_the_valence_band_top_percent": {"O 2p": 90, "I 5p": 1, "the rest": 9}, "shares_within_0.3_eV_of_the_conduction_band_bottom_percent": {"I 5p": 1, "Br 4p": 1, "the rest": 98}, "shares_of_the_highest_filled_state_percent": {"O 2p": 90, "I 5p": 1, "the rest": 8}, "shares_of_the_lowest_empty_state_percent": {"the rest": 100}}, "ground_state": {"method": "r²SCAN+rVV10", "program": "our DFT code", "energy_above_hull_meV_per_atom": 40, "magnetic_order": "none"}, "notes_on_the_results": {"notes": ["The highest energy at which K 3p holds most of the states is −13.16 eV, and the next band begins 0.75 eV above that.", "The rest of the states lies in shells that aren't named, such as most elements' outer s, or in no orbital, as between the atoms. At the conduction-band bottom it is so large that the named shells are a poor description. Most metals' empty p shells aren't projected on, so their neighbours' counts and shares take in part of that weight."]}, "run_times": {"this_property": ["Our DFT code, r²SCAN+rVV10 single point with density of states (15 atoms, 4×4×4 k-mesh, 8×8×8 k-mesh for the density of states): 55 s on 16 vCPUs (Intel Xeon)."]}}